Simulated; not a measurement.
{"formula": "Mg2CdZn2Te5", "space_group": "I-4m2", "property": "point defect", "of": {"defect": "interstitial H"}, "method": {"name": "r²SCAN+rVV10 supercell at one k-point, searched from several starting structures in PBEsol, corrected for its size, and set against HSE06's band edges", "program": "VASP 6.6.1, with our DFT code for the band edges and the permittivity, and pydefect 0.10.1 for the correction", "known_error": "Hydrogen's levels were 0.07 eV from measured ones on average in eight semiconductors; formation energies were 0.5 eV off for Schottky and Frenkel pairs, nearly all in halides, and a like calculation of neutral oxygen vacancies was 0.8 eV off."}, "notes": ["Charges from +1 to −1 were calculated, in a supercell of 50 atoms whose images lie 9.9 Å apart. There, at one mean-value k-point, away from Γ, VASP relaxed eleven defect structures with PBEsol, and then, with r²SCAN+rVV10, the best at each charge that the defect held. A relaxation stops, often at its first step in the second functional, once it is predicted to gain under 4 meV more in the first or 8 meV in the second, and that gain is counted. One that runs out of steps may have up to 50 meV left. The size correction (after Kumagai and Oba) uses a static permittivity of 8.8 to 9.2 by axis.", "H₂ is taken as no richer than at 1000 K and 1 bar, and all else is at 0 K.", "Only its likeliest places were calculated, so a lower one may have been missed. Only the nearest neighbours are listed, so longer bonds may be left out.", "The remaining notes are on the crystal's structure and ground state.", "The gap in r²SCAN+rVV10 is typically 20 to 30% too narrow, by our tests.", "With spin–orbit coupling a gap in r²SCAN+rVV10 is usually too narrow, so it needn't be nearer the real one than the gap without."], "values": {"host_band_gap_eV": 2.33, "stable_charges": [1, -1], "transition_levels": [{"charges": "+1/-1", "above_valence_band_eV": 1.04, "below_conduction_band_eV": 1.28}], "formation_energy_with_fermi_level_at_valence_band_top_eV": {"+1": 0.96, "-1": 3.05}, "formation_energy_with_fermi_level_in_mid_gap_eV": 1.89, "growth_for_these_energies": {"favours_the_defect": "most", "chemical_potentials_from_elements_at_0_K_eV": {"H": -0.71}, "in_equilibrium_with": ["H₂ gas at 1000 K and 1 bar"]}}, "structure": {"cell": {"a": 4.446, "c": 31.845}, "sites": [["Mg", "4e", 0, 0, 0.1979], ["Cd", "2a", 0, 0, 0], ["Zn", "4e", 0, 0, 0.4005], ["Te", "2c", 0, 0.5, 0.25], ["Te", "4f", 0, 0.5, 0.0538], ["Te", "4f", 0, 0.5, 0.6456]], "relaxed_in": "r²SCAN+rVV10", "starting_structure": "a calculated one, made by putting other elements into a structure from the Materials Project or the Crystallography Open Database and relaxing it with the learned potential PET-OMat"}, "ground_state": {"method": "r²SCAN+rVV10", "program": "our DFT code", "energy_above_hull_meV_per_atom": 15, "magnetic_order": "none"}, "notes_on_the_results": {"notes": ["Aligned by the mean electrostatic potential, HSE06's valence-band top lies 0.26 eV below r²SCAN+rVV10's, and its conduction-band bottom 0.17 eV above r²SCAN+rVV10's, whose gap is 1.90 eV with the supercell's settings. These values leave out spin–orbit coupling, which narrows the ground state's gap by 0.26 eV. Unless it is said below, a deep level stays put while those edges move, so its depth changes by that edge's shift.", "The level (+1/−1) takes more than one electron at once (negative U), and there the charge 0 lies 0.45 eV higher with its hole self-trapped (and its self-interaction taken out).", "At a charge of +1, it has 1 Te at 1.70 Å. At a charge of −1, it has 3 Mg at 2.03 to 2.45 Å.", "The following capture's numbers are only for information, and aren't settled, since one of its two states is never stable. At a charge of 0 the defect can capture an electron from the conduction-band bottom, which frees 1.73 eV. The atoms then move, by 7.0 amu^½ Å in mass-weighted distance, and give 0.96 eV to phonons, so the emission peaks at 0.77 eV. Of that relaxation, 0.08 eV is the correction for the cell's size, mostly for the ions' polarisation beyond it. The motion and its forces are only those within the cell. By the forces that set off that motion, the phonons' mean energy is 52 meV, and so the Huang–Rhys factor is 18. That makes the band 0.53 eV wide at half its height in the cold, and 0.60 eV at 300 K. The two states' parabolas cross 0.15 eV up, which is the classical barrier to capture without light. Any error in HSE06's gap passes into these energies. This capture is at the level (0/−1), 0.60 eV above the valence-band top and 1.73 eV below the conduction-band bottom. That isn't among the levels above, since the state at a charge of 0 misses being stable by 0.45 eV where it comes nearest. In that state the hole traps itself. 32% of its orbital is on one Te, with 31% on one H nearby. The Te's 2 bonds to Zn, of 2.66 Å, lengthen by 0.03 Å, and its 2 bonds to Mg, of 2.77 Å, lengthen by 0.04 Å. At one H, the angle between its two bonds opens from 112° to 149°. Of the atoms that hold it, one H and one Te close from 3.33 to 2.55 Å.", "With the Fermi level at the valence-band top, the formation energy is 2.45 eV at a charge of 0. By these runs that charge is never stable."]}, "run_times": {"this_property": ["Our DFT code, r²SCAN single point, 2 runs (10 atoms): 8 s (25 k-points) and 16 s (144 k-points) on 4 vCPUs (AMD EPYC).", "Our DFT code, r²SCAN single point with band energies, 5 runs (10 atoms): from 8 s (25 k-points, bands at 6 k-points) to 22 s (25 k-points, bands at 49 k-points) on 4 vCPUs (AMD EPYC), summing to 61 s.", "Our DFT code, HSE06 single point with band energies (10 atoms, 25 k-points, bands at 1 k-point): 42 s on 16 vCPUs (AMD EPYC).", "Our DFT code, r²SCAN DFPT Γ-point phonons, permittivity and Born charges with their ground state (10 atoms, 49 k-points, 200-point k-mesh for the density and further k-points of its own for the field's response): 72 s on 16 vCPUs (AMD EPYC).", "pydefect, finite-size charge corrections, 16 runs: 2 to 3 s each on 4 vCPUs (AMD EPYC), summing to 37 s.", "Its runs, timed or not, include those on the perfect crystal, and any on an element, but not those behind its hull of competing phases."]}}